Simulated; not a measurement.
{"formula": "BiAsN", "space_group": "C2/m", "property": "orbital make-up of the electronic states", "method": {"name": "r²SCAN+rVV10, with Löwdin's projections of the states", "program": "our DFT code", "known_error": "In our tests on 61 crystals, our DFT code and VASP agreed within 0.05 eV on a centre and 1 point on a share nine times in ten, but another choice of orbitals often changes a share by 10 to 60% of itself, and typically moves a centre by 0.1 eV, or by 0.3 for an early metal's d and 0.7 for a metal's p."}, "notes": ["Our DFT code projects the states on free atoms' orbitals, made orthogonal by Löwdin's method, and our own script averages over energy, so counts and shares are approximate.", "A shell's centre is the mean energy of the middle 80% of its filled states, over all its element's atoms, and its marks are the means around their 10% and 90% points. Its count includes its share of the bonds, so a formally empty shell has one too.", "What a shell has below the lowest energy that is counted, as in the 2s bands of N, O and F, is left out, so its count can be short.", "Energies are from the valence-band top, and states are counted down to −12 eV, or −17 for Bi 6s and As 4s. A shell may have gaps between its marks, so its centre is a mean and needn't be a level. Weight in a distant band can pull a mark far out, and the centre too.", "The shares of the highest filled and the lowest empty state are means over any states that are degenerate with them. Those within 0.3 eV can differ, since a flatter band nearby can outweigh that state.", "The rest of the states lies in shells that aren't named, such as most elements' outer s, or in no orbital, as between the atoms.", "These states are calculated without spin–orbit coupling, which would split Bi 6p, and could mix or swap the make-up of the band edges.", "The remaining notes are on the crystal's structure and ground state.", "The ground state's two gaps alone don't show whether spin–orbit coupling has inverted the bands.", "Without spin–orbit coupling, the gap in r²SCAN+rVV10 of a compound of Pb, Bi or Po can be far wider than the real one, as it is in PbTe and Bi₂Te₃."], "caution": "The crystal's structure or ground state is in some doubt; see the notes after the results.", "structure": {"cell": {"a": 5.995, "b": 6.018, "c": 9.43, "beta": 96.55}, "sites": [["Bi", "4i", 0.2275, 0, 0.3691], ["As", "4i", 0.2785, 0, 0.6608], ["N", "4i", 0.0903, 0, 0.0177]], "relaxed_in": "r²SCAN+rVV10", "starting_structure": "a calculated one from the Alexandria database"}, "values": {"filled_shells": {"Bi 6s": {"electrons_per_atom": 1.9, "centre_eV": -10.95, "lower_mark_eV": -13.4, "upper_mark_eV": -5.3}, "Bi 6p": {"electrons_per_atom": 2.5, "centre_eV": -3.26, "lower_mark_eV": -7.9, "upper_mark_eV": -1.3}, "As 4s": {"electrons_per_atom": 1.8, "centre_eV": -10.42, "lower_mark_eV": -13.1, "upper_mark_eV": -5.9}, "As 4p": {"electrons_per_atom": 3.5, "centre_eV": -2.52, "lower_mark_eV": -5.6, "upper_mark_eV": -0.7}, "N 2p": {"electrons_per_atom": 3.0, "centre_eV": -8.03, "lower_mark_eV": -9.9, "upper_mark_eV": -6.8}}, "shares_within_0.3_eV_of_the_valence_band_top_percent": {"As 4p": 71, "Bi 6s": 12, "Bi 6p": 12, "As 4s": 2, "N 2p": 1, "the rest": 2}, "shares_within_0.3_eV_of_the_conduction_band_bottom_percent": {"Bi 6p": 80, "As 4p": 9, "As 4s": 7, "Bi 6s": 1, "N 2p": 1, "the rest": 3}, "shares_of_the_highest_filled_state_percent": {"As 4p": 77, "Bi 6s": 18, "Bi 6p": 2, "the rest": 2}, "shares_of_the_lowest_empty_state_percent": {"Bi 6p": 87, "As 4s": 8, "As 4p": 2, "N 2p": 1, "the rest": 2}}, "ground_state": {"method": "r²SCAN+rVV10", "program": "our DFT code", "energy_above_hull_meV_per_atom": 137, "magnetic_order": "none"}, "notes_on_the_results": {"notes": ["The remaining notes are on the crystal's structure and ground state.", "Started from a learned potential's guess instead, DFT relaxes the crystal into another form, with space group C2/m and 27.15 Å³ per atom, which is 12 meV per atom lower, and which the energy above the hull doesn't count."]}, "run_times": {"this_property": ["Our DFT code, r²SCAN+rVV10 single point with density of states (6 atoms, 147 k-points, 1,014-point k-mesh for the density of states): 13 s on 16 vCPUs (AMD EPYC)."]}}